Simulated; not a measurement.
{"formula": "V5MnRu2", "space_group": "I4/mmm", "property": "relaxed structure and formation energy", "method": {"name": "r²SCAN", "program": "dft", "known_error": "On magnetic metals in our tests, it missed measured formation enthalpies by 0.08 eV per atom and volumes by 2% on average. Its competing phases and elements may have used any of our builds. Put on one zero, their energies agreed within 0.13 meV per atom in nine of ten, but about one magnetic run in fifty ended in another state."}, "notes": ["A learned potential took the relaxation's first steps, and DFT finished it. No distortion of lower symmetry was looked for, except any that an order of spins or orbitals brings, so the crystal may be unstable against one.", "The hull is built from a list of measured and predicted phases of these elements, in the same method. Most of those were relaxed by a learned potential and then loosely by DFT, which in a few left the potential's cell as it was.", "In our tests the cohesive energies of 22 transition metals missed by 0.4 eV per atom on average, and a compound carries its elements' errors in proportion.", "The states at the Fermi level are averaged over about 0.1 eV.", "A label such as V1 counts that element's sites, in the structure's order.", "The formation energy is relative to bcc V, antiferromagnetic δ-Mn (lower in r²SCAN than its usual form) and hcp Ru.", "Our list of phases has no other structure of this formula, so none was compared.", "r²SCAN can give a metal moments that are too large, or that the real one lacks, and can choose the wrong order."], "structure": {"cell": {"a": 4.177, "c": 11.885}, "sites": [["V", "2a", 0, 0, 0], ["V", "8g", 0, 0.5, 0.1213], ["Mn", "2b", 0, 0, 0.5], ["Ru", "4e", 0, 0, 0.2509]], "relaxed_in": "r²SCAN", "before_relaxation": {"source": "a calculated one from the Alexandria database", "space_group": "I4/mmm", "cell": {"a": 4.182, "c": 11.935}, "sites": [["V", "2a", 0, 0, 0], ["V", "8g", 0, 0.5, 0.1194], ["Mn", "2b", 0, 0, 0.5], ["Ru", "4e", 0, 0, 0.251]]}}, "values": {"formation_energy_eV_per_atom": -0.302, "energy_above_hull_meV_per_atom": 35, "cohesive_energy_eV_per_atom": 5.2, "band_gap_eV": 0.0, "states_at_fermi_level_per_eV_per_atom": 0.57, "unenhanced_sommerfeld_coefficient_mJ_per_K2_per_mol_of_atoms": 1.34, "density_g_per_cm3": 8.2, "volume_Å3_per_atom": 12.96, "magnetic_order": "ferrimagnetic", "kind_of_order_is_decided_in_this_method": true, "net_moment_μB_per_formula_unit": 0.04, "dimensions_of_bonding": 3, "is_polar": false, "nearest_neighbours_Å": {"V–Mn": 2.54, "V–V": 2.54, "V–Ru": 2.58}, "neighbours": {"V1": "8 V at 2.54 Å, 4 Mn at 2.95 Å and 2 Ru at 2.98 Å", "V2": "8 V (2 at 2.54 and 6 at 2.88 to 3.06 Å), 2 Mn at 2.54 Å and 4 Ru (2 at 2.58 and 2 at 2.59 Å)", "Mn": "12 V (8 at 2.54 and 4 at 2.95 Å) and 2 Ru at 2.96 Å", "Ru": "9 V (4 at 2.58, 4 at 2.59 and 1 at 2.98 Å), 4 Ru at 2.95 Å and 1 Mn at 2.96 Å"}, "lowest_mixture_of_other_formulas": [{"formula": "V2Ru", "space_group": "I4/mmm", "share_of_atoms": 0.75, "formation_energy_eV_per_atom": -0.374, "structure_is_from": "OQMD"}, {"formula": "VMn", "space_group": "Pm-3m", "share_of_atoms": 0.25, "formation_energy_eV_per_atom": -0.224, "structure_is_from": "the Materials Project"}], "energy_above_that_mixture_meV_per_atom": 35}, "run_times": {"relaxation_and_ground_state": ["The learned potential PET-OMat, first guess at the structure, which DFT may not use (8 atoms): 9 s on 4 vCPUs (AMD EPYC).", "r²SCAN single point, 2 runs (8 atoms, spin-polarised): 31 s (100 k-points) and 48 s (400 k-points, light settings) on 4 vCPUs (AMD EPYC).", "r²SCAN single point, 7 runs (16 atoms, spin-polarised, light settings): from 42 s to 88 s (both of those: 256 k-points) on 16 vCPUs (AMD EPYC), summing to 7.0 min.", "r²SCAN relaxation, 2 runs (8 atoms, spin-polarised): 13 s (288 k-points, 8 steps) and 16 s (400 k-points, 7 steps) on 16 vCPUs (AMD EPYC).", "r²SCAN relaxation (8 atoms, 400 k-points, 6 steps): 14 s on 4 vCPUs (AMD EPYC).", "r²SCAN single point, 21 runs (8 atoms): from 8 s (864 k-points) to 36 s (512 k-points, spin-polarised, light settings) on 4 vCPUs (AMD EPYC), summing to 7.1 min.", "r²SCAN single point, 6 runs (16 atoms, 256 k-points, spin-polarised, light settings): 14 to 19 s each on 16 vCPUs (AMD EPYC), summing to 93 s.", "r²SCAN single point with band energies (8 atoms, 864 k-points, bands at 184 k-points, spin-polarised): 16 s on 16 vCPUs (AMD EPYC).", "Together these used 3.1 vCPU-hours."]}}